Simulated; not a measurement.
{"formula": "In3GaTe4", "space_group": "I-42m", "property": "electric field gradients and quadrupole couplings", "method": {"name": "r²SCAN+rVV10", "program": "dft", "known_error": "In our tests on 74 crystals, 83 quadrupole couplings of various elements lay typically 10% from the measured ones, and within 25% four times in five, though small ones can be far off."}, "notes": ["The gradients are for atoms at rest. Vzz is the tensor's principal value of largest size. A coupling is the size of eQVzz/h, for the isotope's tabulated quadrupole moment Q (Stone, IAEA, INDC(NDS)-0833, 2021). A site's number counts its element's sites in the structure's order.", "Spin–orbit coupling is left out, which can move the gradients at and beside In and Te. In our tests it moved some heavy elements' by next to nothing, and Bi's in Bi₂Se₃ by over half."], "caution": "Some of these results are doubtful; see the notes after them.", "values": {"sites": {"In1": {"Vzz_1e21_V_per_m2": -2.07, "asymmetry": 0.0, "isotope": "115In", "quadrupole_coupling_size_MHz": 38.7, "highest_NQR_line_MHz": 6.45}, "In2": {"Vzz_1e21_V_per_m2": -1.64, "asymmetry": 0.34, "isotope": "115In", "quadrupole_coupling_size_MHz": 30.6, "highest_NQR_line_MHz": 5.06}, "Ga": {"Vzz_1e21_V_per_m2": 0.26, "asymmetry": 0.0, "Vzz_axis": "along c", "isotope": "69Ga", "quadrupole_coupling_size_MHz": 1.06, "highest_NQR_line_MHz": 0.529}, "Te": {"Vzz_1e21_V_per_m2": -25.3, "asymmetry": 0.56}}}, "structure": {"cell": {"a": 8.437, "c": 6.965}, "sites": [["In", "2a", 0, 0, 0], ["In", "4c", 0, 0.5, 0], ["Ga", "2b", 0, 0, 0.5], ["Te", "8i", 0.1767, 0.1767, 0.2673]], "relaxed_in": "r²SCAN+rVV10", "starting_structure": "a calculated one from the Materials Project"}, "ground_state": {"method": "r²SCAN+rVV10", "program": "dft", "energy_above_hull_meV_per_atom": 76, "magnetic_order": "none"}, "notes_on_the_results": {"notes": ["By Löwdin's projections, Ga's p orbital along the axis of Vzz holds 0.59 electrons, and the two across it 0.63 each on average. These counts move charge from anions to cations, so they compare only between sites with like neighbours, and to about 0.03 electron. In our tests an imbalance of under 0.2 electron followed the gradient poorly.", "At In1, In2 and Te, a coarser mesh of k-points may change the gradient by up to a quarter, or by 0.04 × 10²¹ V/m² where it is small.", "The remaining notes are on the crystal's structure and ground state.", "The ground state's bands, in r²SCAN+rVV10, touch or overlap only slightly, and that functional can close a real gap."]}, "run_times": {"this_property": ["r²SCAN+rVV10 single point with electric field gradients, 2 runs (8 atoms): 13 s (9×9×9 k-mesh) and 25 s (12×12×12 k-mesh) on 16 vCPUs (AMD EPYC).", "r²SCAN+rVV10 single point (8 atoms, 7×7×7 k-mesh): 37 s on 4 vCPUs (AMD EPYC).", "Together these used 13 vCPU-minutes."]}}